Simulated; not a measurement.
{"formula": "YMnIrSi2", "space_group": "I-4m2", "property": "magnetocrystalline anisotropy and orbital moments", "method": {"name": "r²SCAN with spin–orbit coupling, in the projected form, by second variation, summed by tetrahedra", "program": "dft", "known_error": "On 20 ferromagnetic metals in our tests, given their measured structures and orders, it had the measured easy direction for 16 and the anisotropy constant within a factor of two for 10, but another order can reverse its sign. r²SCAN has no unique form for spins that can tilt. On 60 random magnets with small cells, in the DFT code but with smearing, older PAW data and coarser k-meshes, the spin–orbit part in its multicollinear form, which we trust less, differed from the projected form's by a median of 21%, and had the other sign for 6. In the projected form, second variation came within 10% of self-consistent runs for 56 of the 58 of those that had both."}, "notes": ["These values belong to the calculated collinear order, which may well not be the real one, and another order would have others.", "In the calculated order, spins are opposed in half of the Mn–Mn pairs at 3.97 Å and in all at 5.61 Å. The real crystal's pattern can be another.", "With so heavy an element, second variation can be a third off a self-consistent result.", "The anisotropy is for 0 K, and includes the dipolar energy. We haven't tested the orbital moments against measurements.", "The remaining notes are on the crystal's structure and ground state.", "r²SCAN can give a metal moments that are too large, or that the real one lacks, and can choose the wrong order."], "values": {"anisotropy_constant_MJ_per_m3": 1.3, "anisotropy_energy_meV_per_magnetic_atom": 0.66, "easy_axis": "b", "hard_axis": "[0.40 0 1]", "direction_is_clear_of_the_k_point_error": true, "orbital_moments_μB": {"spins along b": {"Mn": 0.057}, "spins along [1 0 −0.06]": {"Mn": 0.065}}}, "structure": {"cell": {"a": 3.969, "c": 10.363}, "sites": [["Y", "2a", 0, 0, 0], ["Mn", "2c", 0, 0.5, 0.25], ["Ir", "2d", 0, 0.5, 0.75], ["Si", "4e", 0, 0, 0.3844]], "relaxed_in": "r²SCAN", "starting_structure": "a calculated one from the Open Quantum Materials Database"}, "ground_state": {"method": "r²SCAN", "program": "dft", "energy_above_hull_meV_per_atom": 0, "magnetic_order": "antiferromagnetic"}, "notes_on_the_results": {"notes": ["Spin–orbit coupling is added to the collinear state by second variation. In r²SCAN the spin moments within atomic spheres are Mn ±3.23; Si ±0.04 and 0.00 μB.", "The easiest direction is b. Spins along [1 0 −0.06] cost 0.66 meV per magnetic atom more, and along [0.40 0 1], the hardest, 2.34. The barrier between the first two is K = 1.30 MJ/m³, to within about 0.08 from the k-points and how they are summed. The order has less symmetry than the crystal, and this is for the domain whose spins are reversed by the shortest step along a and kept by that along b.", "In meV per magnetic atom, the energy along [1 0 −0.06] less that along b is made of +0.69 from spin–orbit coupling in second variation with smearing, −0.08 from removing the smearing and +0.05 from the dipolar fields between the atoms (without a sample's shape). Half the change in each element's spin–orbit energy is Y −0.01, Mn −0.20, Ir +0.96, Si −0.01. That splits what two elements cause together equally between them, and would add up to the first part if second order were exact.", "Orbital moments are means over a site's atoms, projected on orthogonalised (Löwdin) atomic orbitals, in second variation, and positive where parallel to the atom's spin.", "The dipolar part is summed over the spin density of the run without spin–orbit coupling. It leaves out each atom's field on itself, taking an atom to be all the points that lie nearest to it.", "In its projected form, r²SCAN sees the spin density only along the direction that is being tested, so a tilt of the spins away from that direction has no exchange field.", "The finest k-mesh has 7,776 points. The directions' energies are summed on it by tetrahedra, which have no smearing but converge more slowly with the k-mesh. The density, the spin and orbital moments and the elements' shares have a Gaussian smearing of 0.1 eV. The PAW data and the cutoff, of 627 eV, are the defaults of the DFT code."]}, "run_times": {"this_property": ["r²SCAN single point (10 atoms, 288 k-points, spin-polarised): 25 s on 8 vCPUs (Intel Xeon).", "NumPy and SciPy, dipolar sum over the spin density: 3 s on 8 vCPUs (Intel Xeon).", "r²SCAN single point with force-theorem magnetic anisotropy, continued from the converged state, 2 runs (10 atoms, 288 k-points, spin-polarised): 7.9 min (2,304-point k-mesh for the non-self-consistent bands) and 17 min (7,776-point k-mesh for the non-self-consistent bands) on 8 vCPUs (Intel Xeon).", "Together these used 3.4 vCPU-hours."]}}